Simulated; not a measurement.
{"formula": "MgIn4SnSe8", "space_group": "R3m", "property": "plasma frequency and Fermi velocity", "method": {"name": "r²SCAN+rVV10", "program": "The DFT code and BoltzTraP2 26.3.1", "known_error": "In our tests on 28 metals, its plasma frequencies missed the measured ones by 13% in the median and were mostly too high, most of all in the magnets Fe and FeSn, at 1.7 and 2.6 times the measured."}, "notes": ["BoltzTraP2 interpolated the bands from 65 irreducible k-points. The sums over the Fermi surface are at 300 K, without spin–orbit coupling. The plasma frequency is Drude's, unscreened. All electrons are taken to have one mean free path λ, which isn't calculated. Correlations that make electrons heavier are left out."], "values": {"plasma_frequency_eV": 1.99, "rms_fermi_velocity_1e5_m_per_s": 3.69, "resistivity_times_mean_free_path_1e-16_ohm_m2": 54.0, "lowest_plasma_frequency_eV": 1.92, "highest_plasma_frequency_eV": 2.11, "resistivity_times_mean_free_path_along_best_axis_1e-16_ohm_m2": 51.5, "resistivity_times_mean_free_path_along_worst_axis_1e-16_ohm_m2": 55.4}, "structure": {"cell": {"a": 8.138, "c": 19.693}, "sites": [["Mg", "3a", 0, 0, 0], ["In", "3a", 0, 0, 0.2416], ["In", "9b", 0.17, 0.83, 0.4549], ["Sn", "3a", 0, 0, 0.6271], ["Se", "3a", 0, 0, 0.3793], ["Se", "3a", 0, 0, 0.8666], ["Se", "9b", 0.1627, 0.8373, 0.7134], ["Se", "9b", 0.1756, 0.8244, 0.2001]], "relaxed_in": "r²SCAN+rVV10", "starting_structure": "a calculated one from the Alexandria database"}, "ground_state": {"method": "r²SCAN+rVV10", "program": "dft", "energy_above_hull_meV_per_atom": 66, "magnetic_order": "none"}, "notes_on_the_results": {"notes": ["The plasma frequency is 1.92 eV in the ab plane and 2.11 along c, with a root mean square of 1.99. On their own k-mesh, these sums have 0.30 states per eV and atom at the Fermi level.", "The resistivity times λ is 55.4 × 10⁻¹⁶ Ω m² in the ab plane and 51.5 along c, with a harmonic mean of 54.0."]}, "run_times": {"this_property": ["r²SCAN+rVV10 single point with band energies, 3 runs (14 atoms, 5×5×5 k-mesh): from 10 s (bands at 32 k-points) to 63 s (bands at 320 k-points) on 16 vCPUs (AMD EPYC), summing to 95 s.", "BoltzTraP2, band interpolation and Boltzmann transport, 2 runs (14 atoms, 5 bands): 2 s (32 irreducible k-points) and 2 s (65 irreducible k-points) on 4 vCPUs (Intel Xeon).", "Together these used 26 vCPU-minutes."]}}